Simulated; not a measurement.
{"formula": "MgCd4Te5", "space_group": "I-4m2", "property": "point defect", "of": {"defect": "Fe on Mg's site"}, "method": {"name": "r²SCAN+rVV10 supercell at one k-point, searched from several starting structures in PBEsol, corrected for its size, and set against HSE06's band edges", "program": "VASP 6.6.1, with our DFT code for the band edges and the permittivity, and pydefect 0.10.1 for the correction", "known_error": "Twenty-nine levels of Ti to Cu, nearly all in tetrahedral semiconductors, were 0.2 eV from measured ones on average, but both in gaps of over 3.5 eV were 0.8 too high; formation energies were 0.5 eV off for Schottky and Frenkel pairs, nearly all in halides, and a like calculation of neutral oxygen vacancies was 0.8 eV off."}, "notes": ["Charges from +4 to −2 were calculated, in a supercell of 50 atoms whose images lie 10.3 Å apart. There, at one mean-value k-point, away from Γ, VASP relaxed 34 defect structures with PBEsol, and then, with r²SCAN+rVV10, the best at each charge that the defect held. A relaxation stops, often at its first step in the second functional, once it is predicted to gain under 4 meV more in the first or 8 meV in the second, and that gain is counted. One that runs out of steps may have up to 50 meV left. The size correction (after Kumagai and Oba) uses a static permittivity of 9.6 to 9.7 by axis.", "Where Fe has a partly filled d or f shell, its levels are less sure, since r²SCAN misplaces such a shell.", "The remaining notes are on the crystal's structure and ground state.", "The gap in r²SCAN+rVV10 is typically 20 to 30% too narrow, by our tests.", "With spin–orbit coupling a gap in r²SCAN+rVV10 is usually too narrow, so it needn't be nearer the real one than the gap without."], "caution": "Some of these results are doubtful; see the notes after them.", "structure": {"cell": {"a": 4.602, "c": 32.477}, "sites": [["Mg", "2a", 0, 0, 0], ["Cd", "4e", 0, 0, 0.1997], ["Cd", "4e", 0, 0, 0.4009], ["Te", "2c", 0, 0.5, 0.25], ["Te", "4f", 0, 0.5, 0.0484], ["Te", "4f", 0, 0.5, 0.6494]], "relaxed_in": "r²SCAN+rVV10", "starting_structure": "a calculated one, made by putting other elements into a structure from the Materials Project or the Crystallography Open Database and relaxing it with the learned potential PET-OMat"}, "values": {"host_band_gap_eV": 1.86, "stable_charges": [1, 0, -1], "transition_levels": [{"charges": "+1/0", "above_valence_band_eV": 0.5, "below_conduction_band_eV": 1.36}, {"charges": "0/-1", "above_valence_band_eV": 1.79, "below_conduction_band_eV": 0.07}], "formation_energy_with_fermi_level_at_valence_band_top_eV": {"+1": 0.0, "0": 0.51, "-1": 2.3}, "formation_energy_with_fermi_level_in_mid_gap_eV": 0.51, "growth_for_these_energies": {"favours_the_defect": "most", "chemical_potentials_from_elements_at_0_K_eV": {"Fe": -0.1, "Mg": -1.96}, "in_equilibrium_with": ["solid MgTe from the Materials Project", "solid FeTe from the Materials Project"]}, "unpaired_electrons": {"+1": 5, "0": 4, "-1": 3}, "capture_of_a_carrier": {"charge_before": 1, "captures": "electron", "zero_phonon_line_eV": 1.36, "relaxation_energy_eV": 0.15, "mean_phonon_energy_meV": 21, "huang_rhys_factor": 7.0, "classical_barrier_to_nonradiative_capture_eV": 2.5, "emission_peak_if_radiative_eV": 1.21, "emission_width_at_300_K_eV": 0.21}}, "ground_state": {"method": "r²SCAN+rVV10", "program": "our DFT code", "energy_above_hull_meV_per_atom": 1, "magnetic_order": "none"}, "notes_on_the_results": {"notes": ["Aligned by the mean electrostatic potential, HSE06's valence-band top lies 0.23 eV below r²SCAN+rVV10's, and its conduction-band bottom 0.16 eV above r²SCAN+rVV10's, whose gap is 1.47 eV with the supercell's settings. These values leave out spin–orbit coupling, which narrows the ground state's gap by 0.25 eV. Unless it is said below, a deep level stays put while those edges move, so its depth changes by that edge's shift.", "At a charge of 0, with four unpaired electrons and 94% of the atoms' spin on one Fe, it has 4 Te at 2.65 Å, where Mg had 4 Te at 2.79 Å. At a charge of −1, with three unpaired electrons and 99% of the atoms' spin on one Fe, it has 4 Te at 2.63 Å, where Mg had 4 Te at 2.79 Å. At a charge of +1, with five unpaired electrons and 84% of the atoms' spin on one Fe, it has 4 Te at 2.62 Å, where Mg had 4 Te at 2.79 Å.", "These energies put the crystal 1 meV per atom above its competing phases of other formulas, which is within the functional's error, so it is taken as level with them, which narrows the chemical potentials' range or fixes them.", "At a charge of +1 the defect can capture an electron from the conduction-band bottom, which frees 1.36 eV. The atoms then move, by 1.7 amu^½ Å in mass-weighted distance, and give 0.15 eV to phonons, so the emission peaks at 1.21 eV. Of that relaxation, 0.06 eV is the correction for the cell's size, mostly for the ions' polarisation beyond it. The motion and its forces are only those within the cell. By the forces that set off that motion, the phonons' mean energy is 21 meV, and so the Huang–Rhys factor is 7.0. That makes the band 0.13 eV wide at half its height in the cold, and 0.21 eV at 300 K. The two states' parabolas cross 2.5 eV up, which is the classical barrier to capture without light. Any error in HSE06's gap passes into these energies. Stiff modes rule the phonons' mean energy, so the Huang–Rhys factor is a lower bound. This isn't the light of a transition within Fe's own d or f shells, which wasn't calculated. In our tests in GaN, this method's emission peaks were 0.15 to 0.9 eV too low.", "These numbers aren't settled, and are only for information. With the Fermi level at the valence-band top, the formation energy came out at 1.65 eV at a charge of +2.", "With the Fermi level at the valence-band top, the formation energy is 7.78 eV at a charge of −2. By these runs that charge is never stable, and in a larger cell the defect may not keep it.", "The level (0/−1) lies inside r²SCAN's own conduction band, and would leave the gap if it moved with that edge to HSE06's. The level (0/−1) lies so near the conduction-band bottom that the charge −1 may not be stable. An electron that might trap itself beside it wasn't sought. Only the nearest neighbours are listed, so longer bonds may be left out."]}, "run_times": {"this_property": ["Our DFT code, r²SCAN single point, 2 runs (10 atoms): 7 s (25 k-points) and 15 s (128 k-points) on 4 vCPUs (Intel Xeon Platinum 8488C).", "Our DFT code, r²SCAN single point with band energies, 3 runs (10 atoms): from 10 s (25 k-points, bands at 3 k-points) to 24 s (25 k-points, bands at 49 k-points) on 4 vCPUs, summing to 45 s.", "Our DFT code, HSE06 single point (10 atoms, 25 k-points): 37 s on 16 vCPUs (AMD EPYC).", "Our DFT code, r²SCAN DFPT Γ-point phonons, permittivity and Born charges with their ground state (10 atoms, 49 k-points, 200-point k-mesh for the density and further k-points of its own for the field's response): 3.2 min on 4 vCPUs (AMD EPYC 9R45).", "pydefect, finite-size charge corrections, 36 runs: 2 to 4 s each on 4 vCPUs, summing to 94 s.", "Its runs, timed or not, include those on the perfect crystal, and any on an element, but not those behind its hull of competing phases."]}}